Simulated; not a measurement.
{"material": "Mo(110) on B-ended HfB₂(0001) (aluminium diboride structure)", "family": "metal films on borides", "design": {"metal": "Mo(110)", "substrate": "HfB2(0001):B"}, "interface": "Mo(110) on B-ended HfB₂(0001) (aluminium diboride structure)", "metal_structure": "bcc", "model": "A clean film on a clean face, at 0 K. It is strained to a common cell with at least six of its atoms to a layer, and never to a smaller one or a multiple of that, even where the two lattices match, so it usually meets the face at many different sites. The work of adhesion is the work to part them, or twice the metal's surface energy if that is less. The contact angle follows from it by the Young–Dupré equation.", "method": "r²SCAN+rVV10 with PAW at 450 eV, in the DFT code. The learned potential PET-MAD searched for the face's reconstruction and the film's placing, and DFT relaxed the lowest that it found, with the ceramic's lower half held and the film's outer layers rigid. There is no dipole correction. Each material's crystal and surface energy, and an insulator's band edges, were calculated once beforehand, and aren't among this design's timed runs.", "check_against_measurements": {"summary": "The work of adhesion was compared with published wetting, mostly read at second hand (Samsonov 1973, Passerone 2006 and 2007, and others). Nearly all is of liquid drops, whose works were divided by 0.78, the median ratio of the liquids' measured tensions to the calculated surface energies. On 18 pairs, changes were 1.21 J/m² off, against 1.36 for predicting none. All 18 were calculated to wet fully, though 13 were measured at over 90°, perhaps on oxidised faces. Each value is then twice the metal's surface energy, whatever the substrate. With one disputed pair, Cu on TiB₂, the method is no better than predicting no change. The height is unchecked. Those pairs are all on TiB₂, ZrB₂ and HfB₂, so the other borides are unchecked, as are films of Sb, Bi and compounds.", "properties": {"work of adhesion": {"bar": "missed, with an error in a change of 1.21 J/m² where at most 0.45 was allowed, and 55% of signs right where 80% were needed", "least_change_taken_as_resolved": "1.3 J/m²"}}}, "work_of_adhesion_J_per_m2": 5.72, "work_to_part_J_per_m2": 5.72, "work_to_part_before_sides_relax_J_per_m2": 6.22, "work_to_part_by_PET_MAD_J_per_m2": 4.79, "given_back_as_sides_relax_J_per_m2": {"film": 0.1, "ceramic": 0.4}, "contact_angle_degrees": 46, "metal_surface_energy_J_per_m2": 3.37, "ceramic_surface_energy_mean_of_both_faces_J_per_m2": 4.41, "first_layer_above_highest_ceramic_atom_angstrom": 1.87, "first_layer_to_nearest_ceramic_atom": {"Mo–Hf": {"least_angstrom": 3.76, "mean_angstrom": 3.87, "film_atoms": 6, "film_atoms_near_the_least": 6, "near_means_within_angstrom": 0.35}, "Mo–B": {"least_angstrom": 2.16, "mean_angstrom": 2.23, "film_atoms": 6, "film_atoms_near_the_least": 6, "near_means_within_angstrom": 0.35}}, "in_the_top_angstrom_of_a_cell_of_the_bare_face": "2 B", "area_angstrom2": 42.5, "film_principal_strains": [0.017, -0.0035], "angle_as_laid_between_film_shortest_in_plane_bond_and_face_shortest_repeat_degrees": 19.1, "k_mesh": [5, 3, 1], "structure_relaxed_by_PET_MAD": {"cell_angstrom": [[0.0, 5.425, 0.0], [-7.831, 2.713, 0.0], [0.0, 0.0, 28.279]], "elements": ["Hf", "Hf", "Hf", "Hf", "Hf", "B", "B", "B", "B", "B", "B", "B", "B", "B", "B", "Hf", "Hf", "Hf", "Hf", "Hf", "B", "B", "B", "B", "B", "B", "B", "B", "B", "B", "Hf", "Hf", "Hf", "Hf", "Hf", "B", "B", "B", "B", "B", "B", "B", "B", "B", "B", "Mo", "Mo", "Mo", "Mo", "Mo", "Mo", "Mo", "Mo", "Mo", "Mo", "Mo", "Mo", "Mo", "Mo", "Mo", "Mo", "Mo", "Mo", "Mo", "Mo", "Mo", "Mo", "Mo", "Mo"], "positions_angstrom": [[-4.698, 2.713, 5.5], [-6.264, 5.426, 5.5], [-7.831, 2.713, 5.5], [-1.566, 2.713, 5.5], [-3.132, 5.426, 5.5], [-4.698, 4.521, 7.176], [-6.264, 7.234, 7.176], [-7.83, 4.521, 7.176], [-1.566, 4.521, 7.176], [-3.132, 1.808, 7.176], [-3.133, 3.617, 7.176], [-4.699, 6.33, 7.176], [-6.265, 3.617, 7.176], [-0.0, 3.617, 7.176], [-1.567, 0.905, 7.176], [-4.698, 2.713, 8.914], [-6.265, 5.425, 8.914], [0.0, 0.0, 8.914], [-1.566, 2.713, 8.914], [-3.132, 5.425, 8.914], [-4.696, 4.518, 10.661], [-6.255, 7.228, 10.647], [-0.002, 1.812, 10.655], [-1.575, 4.523, 10.657], [-3.13, 1.808, 10.669], [-3.132, 3.619, 10.661], [-4.698, 6.33, 10.668], [-6.254, 3.614, 10.656], [0.004, 3.613, 10.655], [-1.573, 0.91, 10.647], [-4.673, 2.712, 12.41], [-6.268, 5.4, 12.394], [0.002, 0.002, 12.327], [-1.559, 2.742, 12.396], [-3.156, 5.428, 12.411], [-4.749, 4.471, 14.228], [-6.289, 7.22, 13.924], [-7.865, 4.495, 14.167], [-1.527, 4.616, 14.124], [-3.064, 1.77, 14.249], [-3.081, 3.666, 14.228], [-4.762, 6.367, 14.249], [-6.302, 3.521, 14.124], [0.039, 3.642, 14.164], [-1.537, 0.918, 13.923], [-3.869, 5.433, 16.146], [-3.962, 2.696, 16.146], [-1.311, 3.588, 16.097], [-1.297, 0.864, 16.087], [-6.518, 4.544, 16.102], [-6.534, 7.271, 16.086], [-5.22, 6.313, 18.307], [-5.237, 3.62, 18.342], [-2.601, 4.509, 18.341], [-2.619, 1.816, 18.303], [-0.005, 2.708, 18.335], [-0.004, -0.005, 18.33], [-3.92, 5.419, 20.556], [-3.92, 2.706, 20.556], [-1.31, 3.611, 20.556], [-1.31, 0.898, 20.556], [-6.531, 4.515, 20.556], [-6.531, 7.228, 20.556], [-5.226, 6.323, 22.779], [-5.226, 3.611, 22.779], [-2.615, 4.515, 22.779], [-2.615, 1.802, 22.779], [-0.005, 2.706, 22.779], [-0.005, -0.006, 22.779]]}, "structure_relaxed_by_DFT": {"cell_angstrom": [[0.0, 5.425, 0.0], [-7.831, 2.713, 0.0], [0.0, 0.0, 28.279]], "elements": ["Hf", "Hf", "Hf", "Hf", "Hf", "B", "B", "B", "B", "B", "B", "B", "B", "B", "B", "Hf", "Hf", "Hf", "Hf", "Hf", "B", "B", "B", "B", "B", "B", "B", "B", "B", "B", "Hf", "Hf", "Hf", "Hf", "Hf", "B", "B", "B", "B", "B", "B", "B", "B", "B", "B", "Mo", "Mo", "Mo", "Mo", "Mo", "Mo", "Mo", "Mo", "Mo", "Mo", "Mo", "Mo", "Mo", "Mo", "Mo", "Mo", "Mo", "Mo", "Mo", "Mo", "Mo", "Mo", "Mo", "Mo"], "positions_angstrom": [[-4.698, 2.713, 5.5], [-6.264, 5.426, 5.5], [-7.831, 2.713, 5.5], [-1.566, 2.713, 5.5], [-3.132, 5.426, 5.5], [-4.698, 4.521, 7.176], [-6.264, 7.234, 7.176], [-7.83, 4.521, 7.176], [-1.566, 4.521, 7.176], [-3.132, 1.808, 7.176], [-3.133, 3.617, 7.176], [-4.699, 6.33, 7.176], [-6.265, 3.617, 7.176], [-0.0, 3.617, 7.176], [-1.567, 0.905, 7.176], [-4.698, 2.713, 8.914], [-6.265, 5.425, 8.914], [0.0, 0.0, 8.914], [-1.566, 2.713, 8.914], [-3.132, 5.425, 8.914], [-4.695, 4.517, 10.652], [-6.259, 7.228, 10.638], [-0.003, 1.808, 10.645], [-1.576, 4.525, 10.643], [-3.132, 1.81, 10.66], [-3.136, 3.62, 10.652], [-4.7, 6.327, 10.66], [-6.256, 3.612, 10.643], [0.002, 3.617, 10.645], [-1.572, 0.909, 10.638], [-4.679, 2.713, 12.4], [-6.272, 5.405, 12.384], [-0.001, -0.001, 12.317], [-1.56, 2.732, 12.384], [-3.153, 5.423, 12.4], [-4.748, 4.465, 14.198], [-6.29, 7.219, 13.933], [-7.854, 4.499, 14.138], [-1.524, 4.599, 14.085], [-3.071, 1.778, 14.214], [-3.084, 3.671, 14.198], [-4.76, 6.358, 14.213], [-6.308, 3.537, 14.085], [0.022, 3.636, 14.138], [-1.542, 0.916, 13.933], [-3.839, 5.438, 16.094], [-3.995, 2.698, 16.094], [-1.307, 3.592, 16.081], [-1.277, 0.852, 16.081], [-6.528, 4.544, 16.08], [-6.556, 7.283, 16.081], [-5.206, 6.322, 18.269], [-5.22, 3.631, 18.289], [-2.612, 4.503, 18.29], [-2.626, 1.812, 18.271], [-0.0, 2.711, 18.288], [-0.001, -0.002, 18.32], [-3.916, 5.424, 20.498], [-3.916, 2.711, 20.498], [-1.305, 3.616, 20.498], [-1.305, 0.903, 20.498], [-6.526, 4.52, 20.498], [-6.526, 7.232, 20.498], [-5.221, 6.328, 22.721], [-5.221, 3.616, 22.721], [-2.61, 4.52, 22.721], [-2.61, 1.807, 22.721], [-0.0, 2.711, 22.721], [-0.0, -0.001, 22.721]]}, "run_times": ["search of a film's placings with PET-MAD (69 atoms): 50 s on 16 vCPUs (Intel Xeon).", "r²SCAN+rVV10 relaxation of a slab, 5 runs (24 to 69 atoms): 30 to 98 s each on 16 vCPUs (AMD EPYC, Intel Xeon)."]}